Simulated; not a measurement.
{"formula": "Ge3SeS2", "space_group": "P2_1/m", "property": "point defect", "of": {"defect": "Se vacancy"}, "method": {"name": "HSE06 supercell at one k-point, with the atoms held where r²SCAN+rVV10 left them after a search in PBEsol, and corrected for its size", "program": "VASP 6.6.1, with our DFT code for the band gap and the permittivities, and pydefect 0.10.1 for the correction", "known_error": "Seven anion vacancies' levels were 0.5 eV from measured ones on average."}, "notes": ["Charges from +2 to 0 were calculated, in a supercell of 72 atoms whose images lie 11.6 Å apart. There, at one mean-value k-point, away from Γ, VASP relaxed seven defect structures with PBEsol, and then, with r²SCAN+rVV10, the best at each charge that the defect held. A relaxation stops, often at its first step in the second functional, once it is predicted to gain under 4 meV more in the first or 8 meV in the second, and that gain is counted. One that runs out of steps may have up to 50 meV left. The size correction (after Kumagai and Oba) uses a static permittivity of 18 to 32 by axis."], "caution": "Some of these results are doubtful; see the notes after them.", "structure": {"cell": {"a": 5.785, "b": 3.664, "c": 12.435, "beta": 98.87}, "sites": [["Ge", "2e", 0.1215, 0.25, 0.1519], ["Ge", "2e", 0.255, 0.25, 0.4931], ["Ge", "2e", 0.3393, 0.25, 0.8312], ["Se", "2e", 0.5227, 0.25, 0.2841], ["S", "2e", 0.7333, 0.25, 0.9491], ["S", "2e", 0.9478, 0.25, 0.6117]], "relaxed_in": "r²SCAN+rVV10", "starting_structure": "a calculated one from the Alexandria database"}, "values": {"host_band_gap_eV": 0.9, "stable_charges": null, "transition_levels": [{"charges": "+2/+1", "above_valence_band_eV": null, "below_conduction_band_eV": null}, {"charges": "+1/0", "above_valence_band_eV": 0.06, "below_conduction_band_eV": 0.84}]}, "ground_state": {"method": "r²SCAN+rVV10", "program": "our DFT code", "energy_above_hull_meV_per_atom": 64, "magnetic_order": "none"}, "notes_on_the_results": {"notes": ["VASP then ran HSE06 on three of the defect's structures and on the perfect cell, with the atoms held. Those are the states that were stable in r²SCAN or might become so, and the hybrid hasn't tested any other charge. The valence-band top is the perfect cell's highest level, moved by r²SCAN's step from its k-point to the true top, and the gap of 0.9 eV is HSE06's by our DFT code.", "The study in r²SCAN has these doubts. A separate search, for the crystal's doping limits, found this defect lower, with a formation energy at the valence-band top of 1.94 eV at a charge of −2. So which charges are stable isn't settled, nor is any level or energy that this undercuts. With the Fermi level at the conduction-band bottom, S on Se's site and a distant vacancy of S together cost 0.7 eV less, so there this vacancy may turn into such a pair. The charge +1 would be stable if its energy weren't taken to move with the valence-band top from r²SCAN to HSE06. In our runs HSE06 gave about two thirds of such defects a positive charge, so any level near that band may be wrong, and +1 may be stable. The hybrid ran only on its structures, so a level beside a charge of −2 isn't settled here either.", "A carrier is widely spread in the hybrid. In so small a cell its exchange with itself and the size correction then make its level too deep, so that isn't settled.", "As the Fermi level rises through the gap, the defect's charge seems to go from +2 to +1, then 0. (+2/+1) isn't settled, and came out 0.04 eV above the valence-band top and 0.86 eV below the conduction-band bottom. (+1/0) lies 0.06 eV above the valence-band top and 0.84 eV below the conduction-band bottom. No negative state was found to be stable in the gap.", "Counting from the valence-band top, the study from r²SCAN+rVV10's energies, in the same gap, has no level in the gap.", "At a charge of +2, its 3 nearest Ge (at first 2.53 to 2.63 Å away) move by up to 0.7 Å outwards and 0.2 Å inwards. At a charge of +1, with one unpaired electron and 55% of the atoms' spin on two Ge, its 3 nearest Ge (at first 2.53 to 2.63 Å away) move by up to 0.6 Å outwards and 0.3 Å inwards. At a charge of 0, its 3 nearest Ge (at first 2.53 to 2.63 Å away) move by 0.1 to 0.6 Å inwards.", "At a charge of +2 a carrier has a wide orbital, which in so small a cell gains up to 0.08 eV too much by exchange with itself, so it may be bound that much less.", "No run was made at a negative charge, since the search stops where PBEsol shows no level of the defect's own for more electrons, so such a state isn't ruled out. That near the valence-band top, and at so high a charge, (+2/+1) may not lie in the gap at all, given the error of the correction for the cell's size.", "The remaining notes are on the crystal's structure and ground state.", "At its size, the gap in r²SCAN+rVV10 is typically 20 to 40% too narrow, by our tests, and can be under half the real one."]}, "run_times": {"this_property": ["Our DFT code, r²SCAN single point, 2 runs (12 atoms): 9 s (40 k-points) and 20 s (144 k-points) on 4 vCPUs (AMD EPYC).", "Our DFT code, r²SCAN single point with band energies (12 atoms, 100 k-points, bands at 148 k-points): 15 s on 16 vCPUs (AMD EPYC).", "Our DFT code, r²SCAN single point with band energies, 2 runs (12 atoms, 100 k-points): 17 s (bands at 22 k-points) and 17 s (bands at 30 k-points) on 4 vCPUs (AMD EPYC).", "Our DFT code, HSE06 single point with band energies (12 atoms, 70 k-points, bands at 6 k-points): 3.4 min on 16 vCPUs (AMD EPYC).", "Our DFT code, r²SCAN single point with band energies (12 atoms, 70 k-points, bands at 4 k-points): 19 s on 4 vCPUs (AMD EPYC).", "Our DFT code, r²SCAN DFPT Γ-point phonons, permittivity and Born charges with their ground state (12 atoms, 100 k-points, further k-points of its own for the field's response): 1.7 min on 16 vCPUs (AMD EPYC).", "pydefect, finite-size charge corrections, 8 runs: 2 to 3 s each on 4 vCPUs, summing to 18 s.", "Its runs, timed or not, include those on the perfect crystal, and the semilocal search for the defect's structures."]}}